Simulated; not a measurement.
{"formula": "BiZrGe2O8", "space_group": "I-4m2", "property": "optical response and colour of a metal", "method": {"name": "r²SCAN", "program": "dft", "known_error": "In our tests on 21 metals, its reflectance near 633 nm missed the measured one by 4 percentage points in the median, but by 19 to 28 in copper, TiN and AuAl₂, and in an earlier test by 38 in VN."}, "notes": ["The spectrum is that of independent particles, without local fields or spin–orbit coupling. The free electrons' damping isn't calculated, but taken as 0.1 eV. The transitions between bands are smeared by 0.1 eV, and their lifetimes, which would smooth peaks and dips, are left out.", "A reflectance is a flat surface's at normal incidence, and the colour is that of its mirror reflection in daylight. They and ε are means over polarisations. The film is free-standing and has that mean ε, and the sunlight is AM1.5G. The sphere is far smaller than the wavelength, and a value for a range is a mean over photon energy. The dip is the lowest clear local minimum from 390 to 750 nm, and its place is only rough.", "The lowest plasmon is taken as the first energy at which ε₁ rises through zero with an ε₂ under 2, or under 5 if that zero is sharp. The strongest peak of energy loss can lie far higher."], "caution": "The crystal's structure or ground state is in some doubt; see the notes after the results.", "structure": {"cell": {"a": 6.849, "c": 6.388}, "sites": [["Bi", "2a", 0, 0, 0], ["Zr", "2c", 0, 0.5, 0.25], ["Ge", "2b", 0, 0, 0.5], ["Ge", "2d", 0, 0.5, 0.75], ["O", "8i", 0.1921, 0, 0.6816], ["O", "8i", 0.3224, 0, 0.0533]], "relaxed_in": "r²SCAN", "starting_structure": "a calculated one from the Alexandria database"}, "values": {"unscreened_plasma_energy_of_free_electrons_eV": 2.4, "least_unscreened_plasma_energy_over_polarisations_eV": 0.31, "polarisation_of_plasmon_and_onset": "across c", "lowest_plasmon_eV": 1.29, "interband_onset_eV": 1.84, "width_of_clear_window_above_plasmon_eV": 0.56, "reflectance_percent": {"450 nm": 11, "550 nm": 14, "633 nm": 15, "650 nm": 14}, "permittivity_at_633_nm": {"ε1": 4.6, "ε2": 1.4}, "dip_in_reflectance": {"wavelength_nm": 440, "reflectance_percent": 10}, "interband_ε2": {"0.5 eV": 0.0, "0.75 eV": 0.0, "1 eV": 0.0, "1.25 eV": 0.0, "1.5 eV": 0.1, "2 eV": 1.5, "3 eV": 1.5, "5 eV": 1.0}, "colour_CIELAB": {"L*": 45, "a*": -2, "b*": 5, "C*": 5}, "sunlight_absorbed_by_an_opaque_piece_percent": 76, "daylight_through_a_10_nm_film_percent": 80, "width_of_hyperbolic_range_eV": 0.94, "absorption_of_a_small_sphere_in_water_um2_per_um3": {"400 to 700 nm": 8.2, "700 to 1350 nm": 13}, "mean_interband_ε2_from_800_to_2500_nm": 0.01}, "ground_state": {"method": "r²SCAN", "program": "dft", "energy_above_hull_meV_per_atom": 93, "magnetic_order": "none"}, "notes_on_the_results": {"notes": ["The free electrons' plasma energy is 2.40 eV (2.9 across c and 0.3 along c). The plasmon is given for light polarised across c, where the crystal conducts best. With the transitions between bands, the lowest plasmon lies at 1.29 eV, where that polarisation's ε₁ rises through zero and ε₂, with the free electrons' part, is 0.40. By axis, the lowest plasmons are: 1.29 eV across c and none under 8 eV along c.", "Up to 8 eV, the mean ε₂ of the transitions between bands has 5 peaks, of which the lowest in energy and the most prominent are 2.6 at 2.6 eV, 2.2 at 3.2 eV, 5.2 at 6.3 eV and 5.9 at 7.2 eV. For light polarised across c, the ε₂ of the transitions between bands first reaches 1 at 1.84 eV. It stays under 1 from the plasmon up to 1.84 eV, which is a clear window of 0.56 eV.", "At 633 nm, depending on the polarisation, it reflects 13% across c and 18% along c, a contrast of 5 points.", "Between 0.5 and 5 eV, a small sphere of it in water absorbs with its most prominent peak at 1.01 eV, where its cross-section for each volume is 86 μm² per μm³ and ε is −3.4 + 0.83i for the polarisation that absorbs most. The sphere's plasmon needs ε₁ near −3.5 and a small ε₂.", "From 0.3 eV, the lowest energy that is looked at, to 1.24 eV the crystal is hyperbolic: ε₁ is negative for one polarisation and positive for another, and in both larger in size than ε₂. The loss matters least at 0.76 eV, where ε is −9.8 + 1.9i across c and 4.9 + 0.02i along c. Its upper end is set by the negative ε₁, and just beyond it ε is −0.35 + 0.44i across c.", "The remaining notes are on the crystal's structure and ground state.", "The ground state's Fermi level lies about 0.7 eV below a gap of about 3.0 eV, with 1 hole between them for every 12 atoms.", "By the formula's charges, its Bi has a partly filled s shell, so in the real crystal those ions may split into two valences and open a gap. In our tests BaBiO₃, SrBiO₃ and BiO₂ were metals with one Bi site, but had gaps in lower forms with two."]}, "run_times": {"this_property": ["r²SCAN single point with independent-particle optics (12 atoms, 8×8×8 k-mesh, 105 bands, k·p interpolation between the k-points): 76 s on 4 vCPUs (AMD EPYC)."]}}